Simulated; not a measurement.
{"formula": "NaCdAs", "space_group": "Pnma", "property": "point defect", "of": {"defect": "Cd on Na's site"}, "method": {"name": "HSE06 supercell at one k-point, with the atoms held where r²SCAN left them after a search in PBEsol, and corrected for its size", "program": "VASP 6.6.1, with our DFT code for the band gap and the permittivities, and pydefect 0.10.1 for the correction", "known_error": "This sort of defect wasn't checked systematically, but donors' levels deeper than 0.1 eV were 0.3 eV from measured ones on average, and anion vacancies' 0.5 eV; those tests had no host whose gap r²SCAN closes."}, "notes": ["Charges from +1 to −1 were calculated, in a supercell of 48 atoms whose images lie 11.1 Å apart. There, at one mean-value k-point, away from Γ, VASP relaxed eleven defect structures with PBEsol, and then, with r²SCAN, the best at each charge that the defect held. A relaxation stops, often at its first step in the second functional, once it is predicted to gain under 4 meV more in the first or 8 meV in the second, and that gain is counted. One that runs out of steps may have up to 50 meV left. The size correction (after Kumagai and Oba) uses a static permittivity of 22, from our DFT code's perturbation theory with r²SCAN. That functional gives this crystal a direct gap of only 0.09 eV, so the permittivity is a rough one, from a coarse k-mesh that avoids the points of high symmetry.", "A shallow level's depth isn't the hybrid's own, since the model takes its mass and permittivity from the study in r²SCAN."], "caution": "Some of these results are doubtful; see the notes after them.", "values": {"host_band_gap_eV": 0.23, "stable_charges": [1, 0], "transition_levels": [{"charges": "+1/0", "above_valence_band_eV": 0.23, "below_conduction_band_eV": 0.0, "kind": "shallow donor"}]}, "structure": {"cell": {"a": 7.549, "b": 4.461, "c": 8.071}, "sites": [["Na", "4c", 0.018, 0.25, 0.1741], ["Cd", "4c", 0.1507, 0.25, 0.5749], ["As", "4c", 0.2782, 0.25, 0.8912]], "relaxed_in": "r²SCAN", "starting_structure": "a measured one from the Crystallography Open Database"}, "ground_state": {"method": "r²SCAN", "program": "our DFT code", "energy_above_hull_meV_per_atom": 0, "magnetic_order": "none"}, "notes_on_the_results": {"notes": ["VASP then ran HSE06 on two of the defect's structures and on the perfect cell, with the atoms held. Those are the states that were stable in r²SCAN or might become so, and the hybrid hasn't tested any other charge. The valence-band top is the perfect cell's highest level, moved by r²SCAN's step from its k-point to the true top, and the gap of 0.2 eV is HSE06's by our DFT code.", "As the Fermi level rises through the gap, the defect's charge goes from +1 to 0. (+1/0) is shallow: no deeper state of its electron was found, and a hydrogen-like model with a calculated band mass of 0.056 free-electron masses binds it by under 0.01 eV. No negative state was found to be stable in the gap.", "Counting from the valence-band top, the study from r²SCAN's energies, in the same gap, has (+1/0) shallow, under 0.01 eV from the conduction-band bottom by a hydrogen-like model.", "At a charge of +1, it has 4 As at 2.73 to 3.42 Å, 3 Cd at 3.20 to 3.50 Å and 2 Na at 3.26 to 3.42 Å, where Na had 5 As at 3.01 to 3.23 Å, 6 Cd at 3.27 to 3.45 Å and 2 Na at 3.60 Å (of which 3 Cd are now 3.54 to 3.81 Å away and 1 As is now 3.67 Å away), and lies 0.5 Å off the site.", "With so narrow a gap in r²SCAN the bands are far from parabolic, so the band mass is rough, and so is a shallow level's depth. Only the nearest neighbours are listed, so longer bonds may be left out.", "The remaining notes are on the crystal's structure and ground state.", "Learned potentials relaxed some other structures of this formula and put them higher, and DFT didn't calculate them, so one may still be lower.", "In r²SCAN, a gap as narrow as this crystal's is often half the real one, or less."]}, "run_times": {"this_property": ["Our DFT code, r²SCAN single point (12 atoms, 45 k-points): 13 s on 4 vCPUs (AMD EPYC).", "Our DFT code, HSE06 single point (12 atoms, 54 k-points): 41 s on 16 vCPUs (AMD EPYC).", "Our DFT code, HSE06 single point with band energies, 2 runs (12 atoms, 54 k-points, bands at 4 k-points): 80 to 98 s each on 16 vCPUs (AMD EPYC).", "Our DFT code, r²SCAN single point with band energies (12 atoms, 72 k-points, bands at 4 k-points): 19 s on 4 vCPUs (Intel Xeon).", "Our DFT code, r²SCAN DFPT permittivity and Born charges with their ground state (12 atoms, 45 k-points): 3.4 min on 16 vCPUs (AMD EPYC).", "Our DFT code, r²SCAN DFPT Γ-point phonons with their ground state (12 atoms, 45 k-points): 11 min on 16 vCPUs (AMD EPYC).", "pydefect, finite-size charge corrections, 11 runs: 2 to 3 s each on 4 vCPUs, summing to 26 s.", "Its runs, timed or not, include those on the perfect crystal, and the semilocal search for the defect's structures."]}}